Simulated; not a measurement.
{"material": "amorphous SiO₂/largely crystalline HfO₂ with an oxide layer of 50% Ga and 50% Po", "family": "dipole layers between amorphous silica and largely crystalline hafnia", "design": {"dopant": "Ga", "codopant": "Po", "share": 50}, "added_cations_1e14_per_cm2": {"Ga": 3.63, "Po": 3.63}, "method": "Learned potentials made this structure. NEP89 quenched the two films, and PET-MAD relaxed them, and then, with every mass set to 25 u, melted the middle of the stack at 5000 K, held it at 3200 K for 4.5 ps, cooled it to 1400 K in 9 ps and then to 100 K, and relaxed it. r²SCAN at 500 eV (PAW, Γ point, dipole correction) then relaxed it for up to 12 steps, towards 0.12 eV/Å. Atoms tagged 0 stayed where the potentials put them, and those tagged 2 moved as one body. The undoped stacks' and crystalline oxides' values were calculated beforehand in the DFT code, with the same PAW files. A threshold shift is the vacuum step of a blank, which is the same stack with a layer of HfO₂, less this stack's.", "check_against_measurements": "This method missed its check: for six elements, differences between mean shifts were 0.32 V off, where 0.25 was allowed and predicting no change gives 0.44. That supports a large change's direction, and not its size. The other quantities are unchecked. No measured shift was compared for Ga. No measured shift was compared for Po.", "limits": "There is no silicon channel, gate metal or fixed charge, and the layer was put at the interface by hand. The potentials have no explicit long-range electrostatics. PET-MAD's energies favour large dipoles more than r²SCAN's do, so it probably exaggerates differences between layers. The slab's free faces can set its gap. The melt's height is fixed by an assumed volume for each oxide, which the added thickness mostly repeats.", "note": "This is one small glass. Its step scatters from glass to glass by 0.6 to 1.2 V, depending on the layer, so only the mean of many is a prediction. A state's shares are as the DFT code divides it among the atoms, and another division would give other shares.", "zero_of_the_shifts": "The blank only adds HfO₂ to HfO₂, which should shift nothing, yet its vacuum step lies 0.26 ± 0.05 V from that of the stack with no layer, for an unknown cause. So the zero of these shifts is unsure by about that much, and those from the blank were mostly more negative than the measured ones.", "threshold_shift_of_all_cells_V": {"mean": -0.516, "standard_error": 0.066, "cells": 127, "mean_from_the_stack_with_no_layer": -0.252}, "r2SCAN": {"vacuum_step_hafnia_less_silica_eV": -1.927, "slab_gap_eV": 2.661, "highest_filled_state_shares": {"O": 0.93, "Si": 0.07, "Hf": 0.0, "Po": 0.0, "Ga": 0.0}, "lowest_empty_state_shares": {"O": 0.48, "Si": 0.02, "Hf": 0.02, "Po": 0.47, "Ga": 0.01}, "threshold_shift_V": 0.538, "largest_force_left_eV_per_angstrom": 0.264, "dopants": {"Ga": {"effective_coordination_number": 4.05, "oxygen_bond_angstrom": 1.856, "share_of_its_oxygens_on_Si": 0.62, "share_of_its_oxygens_on_Hf": 0.31}, "Po": {"effective_coordination_number": 4.61, "oxygen_bond_angstrom": 2.155, "share_of_its_oxygens_on_Si": 0.44, "share_of_its_oxygens_on_Hf": 0.61}}, "Si_O_Si_bridges": 38, "oxygens_on_one_Si": 19, "O_O_bonds": 0}, "structure_from_the_learned_potentials": {"cell_angstrom": [10.5, 10.5, 29.0], "elements": "O O O Si O O Si Si O O O O O O Si O O Si Si O O O Si O O Si Si Si Si O O O Si Si O O O O O O O O O Si O Si O O O O O O Si Si Si O Si O Si O Si O O Si O Si Si O O O O O O O Hf O O O Hf O O O Hf O O O O Hf Hf Hf O Hf Hf Hf O Hf Hf O Hf O Hf Hf O O O Hf Hf O O O O O Hf O O O Hf O O O Hf Hf O Hf O Hf Hf O O O O O O O O O Hf O O O O O O O O O Po O O O O Po Ga O O O O O O O O Ga Po Po Ga Ga", "tags": "0010101110110011100001100000111101010111100011001100110001111111000011002121222112111212221121211121112122122111121222122221211111122211222212121111111111111111111111", "positions_angstrom": [[1.993, 1.491, 8.822], [4.124, 2.274, 7.425], [3.305, 6.419, 10.368], [9.264, 4.665, 5.9], [8.681, 8.963, 10.044], [5.684, 2.677, 5.393], [4.79, 10.099, 9.519], [4.118, 1.866, 11.671], [8.101, 0.972, 10.129], [8.797, 4.752, 7.455], [7.423, 7.692, 12.021], [0.416, 5.84, 9.741], [2.145, 7.383, 7.885], [10.11, 0.345, 8.577], [8.493, 6.792, 12.897], [2.965, 8.218, 12.247], [3.443, 3.564, 9.644], [0.971, 0.713, 7.814], [4.201, 2.12, 5.819], [4.209, 0.537, 5.457], [8.827, 8.846, 5.91], [6.79, 1.526, 19.237], [8.696, 10.34, 9.157], [0.707, 1.694, 6.531], [6.186, 9.282, 5.89], [2.077, 8.446, 6.652], [9.853, 7.606, 6.22], [4.667, 9.713, 6.278], [9.854, 8.914, 14.739], [5.149, 6.718, 7.496], [7.695, 5.913, 14.05], [6.524, 4.663, 8.824], [0.854, 7.152, 8.849], [8.616, 2.29, 10.912], [7.365, 2.613, 7.524], [1.219, 4.23, 11.528], [4.688, 10.034, 7.866], [3.614, 9.11, 9.932], [1.004, 6.616, 12.363], [1.253, 8.164, 10.08], [6.201, 3.513, 14.427], [10.065, 7.369, 7.846], [2.804, 2.816, 5.246], [7.881, 3.848, 8.442], [4.589, 1.057, 10.28], [10.172, 2.843, 15.24], [1.689, 9.894, 7.257], [1.978, 3.761, 7.523], [9.245, 5.71, 11.89], [6.901, 7.006, 9.634], [3.549, 8.567, 5.977], [7.71, 10.076, 7.913], [6.059, 6.172, 8.572], [0.283, 5.59, 11.347], [2.926, 2.761, 8.392], [8.186, 3.61, 5.227], [1.425, 3.113, 6.138], [6.122, 9.43, 10.238], [2.358, 7.005, 13.125], [2.256, 7.396, 14.673], [7.261, 8.313, 10.508], [7.406, 2.709, 11.943], [4.923, 5.952, 15.166], [2.792, 7.953, 10.626], [9.304, 6.249, 5.484], [7.235, 2.443, 5.902], [7.643, 9.903, 6.303], [7.726, 0.898, 5.611], [8.695, 3.456, 9.77], [2.554, 1.637, 11.948], [0.268, 4.088, 5.567], [0.856, 7.983, 5.668], [8.272, 4.819, 23.72], [10.128, 1.531, 16.24], [1.728, 3.066, 23.344], [8.557, 9.915, 14.801], [8.27, 1.32, 23.716], [0.256, 10.068, 21.959], [9.643, 8.317, 22.245], [7.116, 1.445, 16.125], [8.694, 2.896, 14.483], [0.254, 3.069, 21.957], [3.077, 6.382, 16.214], [10.008, 8.221, 16.186], [4.238, 5.037, 20.142], [2.979, 10.074, 21.761], [1.487, 8.162, 19.612], [1.728, 10.067, 23.346], [1.729, 6.566, 23.34], [6.979, 6.567, 23.348], [9.258, 1.267, 20.116], [0.12, 4.756, 18.3], [4.394, 8.319, 22.243], [2.556, 9.86, 19.656], [3.023, 8.319, 23.712], [7.946, 10.025, 19.597], [7.945, 6.619, 19.651], [9.274, 10.244, 17.977], [6.975, 3.066, 23.345], [9.516, 7.797, 13.611], [8.051, 3.14, 19.73], [0.043, 8.099, 18.071], [0.58, 1.318, 23.772], [9.889, 4.29, 16.05], [3.023, 4.816, 23.711], [9.642, 1.317, 22.245], [0.141, 1.395, 18.413], [5.831, 8.321, 23.773], [5.504, 3.066, 21.955], [4.043, 8.178, 20.079], [1.478, 0.958, 19.772], [1.402, 4.966, 19.735], [5.259, 8.331, 18.453], [2.981, 6.569, 21.757], [4.029, 6.362, 18.039], [5.507, 6.569, 21.958], [4.39, 1.316, 22.245], [0.582, 4.82, 23.77], [6.991, 4.23, 17.232], [8.23, 10.068, 21.762], [6.978, 10.067, 23.345], [9.64, 4.818, 22.245], [8.273, 8.317, 23.718], [5.43, 4.898, 18.465], [0.582, 8.315, 23.771], [2.706, 6.38, 19.674], [7.869, 4.467, 15.533], [3.863, 8.545, 16.825], [6.842, 4.767, 19.891], [9.401, 3.047, 18.327], [6.647, 9.781, 17.866], [8.229, 6.567, 21.762], [0.257, 6.567, 21.951], [5.83, 4.817, 23.77], [3.261, 1.303, 16.258], [9.332, 4.836, 20.104], [4.394, 4.817, 22.241], [5.828, 1.317, 23.771], [2.976, 3.063, 21.758], [3.021, 1.319, 23.72], [6.489, 6.719, 18.194], [8.226, 3.071, 21.761], [3.248, 5.607, 12.957], [5.509, 10.068, 21.952], [4.369, 3.542, 11.947], [9.339, 6.439, 18.162], [5.516, 1.156, 17.601], [0.7, 9.787, 14.481], [1.294, 2.991, 17.819], [9.98, 1.995, 11.668], [4.467, 3.152, 17.941], [5.304, 5.175, 13.362], [3.074, 4.69, 11.003], [5.032, 1.222, 12.883], [0.874, 2.788, 14.206], [1.407, 6.528, 17.583], [6.787, 8.406, 19.996], [9.313, 8.394, 19.887], [1.462, 9.923, 17.571], [4.333, 10.421, 18.957], [2.752, 4.517, 16.025], [2.882, 2.988, 16.946], [6.909, 1.661, 13.652], [2.486, 9.925, 15.739], [1.044, 2.516, 12.4], [8.588, 0.374, 16.326]]}, "structure_after_r2SCAN": {"cell_angstrom": [10.5, 10.5, 29.0], "elements": "O O O Si O O Si Si O O O O O O Si O O Si Si O O O Si O O Si Si Si Si O O O Si Si O O O O O O O O O Si O Si O O O O O O Si Si Si O Si O Si O Si O O Si O Si Si O O O O O O O Hf O O O Hf O O O Hf O O O O Hf Hf Hf O Hf Hf Hf O Hf Hf O Hf O Hf Hf O O O Hf Hf O O O O O Hf O O O Hf O O O Hf Hf O Hf O Hf Hf O O O O O O O O O Hf O O O O O O O O O Po O O O O Po Ga O O O O O O O O Ga Po Po Ga Ga", "tags": "0010101110110011100001100000111101010111100011001100110001111111000011002121222112111212221121211121112122122111121222122221211111122211222212121111111111111111111111", "positions_angstrom": [[1.993, 1.491, 8.822], [4.124, 2.274, 7.425], [3.303, 6.435, 10.291], [9.264, 4.665, 5.9], [8.663, 8.924, 10.015], [5.684, 2.677, 5.393], [4.79, 10.082, 9.501], [4.134, 1.768, 11.651], [8.077, 0.925, 10.138], [8.797, 4.752, 7.455], [7.314, 7.302, 11.651], [0.482, 5.771, 9.643], [2.145, 7.383, 7.885], [10.11, 0.345, 8.577], [8.435, 6.559, 12.611], [2.914, 8.178, 12.199], [3.498, 3.563, 9.62], [0.971, 0.713, 7.814], [4.201, 2.12, 5.819], [4.209, 0.537, 5.457], [8.827, 8.846, 5.91], [6.715, 1.21, 18.853], [8.7, 10.321, 9.15], [0.707, 1.694, 6.531], [6.186, 9.282, 5.89], [2.077, 8.446, 6.652], [9.853, 7.606, 6.22], [4.667, 9.713, 6.278], [9.827, 8.692, 14.38], [5.126, 6.236, 7.12], [7.681, 5.727, 13.824], [6.597, 4.7, 8.951], [0.854, 7.152, 8.849], [8.598, 2.28, 10.853], [7.365, 2.613, 7.524], [1.262, 4.092, 11.403], [4.688, 10.034, 7.866], [3.553, 9.164, 9.913], [1.0, 6.444, 12.245], [1.213, 8.152, 10.085], [6.239, 3.332, 14.296], [10.065, 7.369, 7.846], [2.804, 2.816, 5.246], [7.881, 3.848, 8.442], [4.65, 1.041, 10.251], [10.144, 2.614, 15.037], [1.689, 9.894, 7.257], [1.978, 3.761, 7.523], [9.256, 5.457, 11.706], [6.859, 7.219, 9.053], [3.549, 8.567, 5.977], [7.71, 10.076, 7.913], [6.055, 6.07, 8.299], [0.303, 5.422, 11.212], [2.926, 2.761, 8.392], [8.186, 3.61, 5.227], [1.425, 3.113, 6.138], [6.077, 9.353, 10.243], [2.355, 6.875, 12.962], [2.188, 7.212, 14.517], [7.223, 8.212, 10.273], [7.366, 2.747, 11.825], [5.017, 5.684, 15.017], [2.776, 7.961, 10.569], [9.304, 6.249, 5.484], [7.235, 2.443, 5.902], [7.643, 9.903, 6.303], [7.726, 0.898, 5.611], [8.777, 3.399, 9.695], [2.572, 1.496, 11.881], [0.268, 4.088, 5.567], [0.856, 7.983, 5.668], [8.162, 4.494, 23.323], [10.029, 1.248, 15.941], [1.618, 2.742, 22.947], [8.528, 9.68, 14.458], [8.16, 0.995, 23.319], [0.147, 9.743, 21.562], [9.533, 7.992, 21.848], [7.018, 1.107, 15.707], [8.67, 2.755, 14.293], [0.145, 2.744, 21.56], [3.078, 6.088, 15.918], [9.98, 7.912, 15.782], [4.124, 4.697, 19.745], [2.87, 9.75, 21.364], [1.395, 7.866, 19.248], [1.619, 9.743, 22.95], [1.619, 6.241, 22.943], [6.87, 6.242, 22.951], [9.179, 0.92, 19.718], [0.077, 4.456, 17.996], [4.285, 7.994, 21.846], [2.51, 9.534, 19.266], [2.913, 7.995, 23.316], [7.871, 9.714, 19.211], [7.882, 6.293, 19.266], [9.25, 9.906, 17.611], [6.866, 2.742, 22.948], [9.432, 7.652, 13.198], [7.94, 2.846, 19.308], [-0.024, 7.799, 17.694], [0.47, 0.994, 23.376], [9.876, 4.068, 15.834], [2.913, 4.492, 23.314], [9.533, 0.993, 21.848], [0.098, 1.086, 18.066], [5.722, 7.996, 23.376], [5.395, 2.742, 21.558], [3.966, 7.87, 19.672], [1.455, 0.642, 19.38], [1.339, 4.657, 19.433], [5.247, 8.012, 18.065], [2.872, 6.244, 21.36], [4.002, 6.069, 17.71], [5.398, 6.244, 21.561], [4.28, 0.992, 21.848], [0.472, 4.495, 23.373], [7.08, 3.776, 17.099], [8.121, 9.743, 21.365], [6.868, 9.743, 22.948], [9.531, 4.493, 21.848], [8.163, 7.993, 23.321], [5.356, 4.573, 18.15], [0.472, 7.99, 23.374], [2.618, 6.088, 19.297], [7.86, 4.296, 15.39], [3.867, 8.27, 16.45], [6.733, 4.475, 19.594], [9.415, 2.735, 18.034], [6.622, 9.464, 17.452], [8.12, 6.243, 21.365], [0.147, 6.242, 21.554], [5.721, 4.493, 23.373], [3.22, 0.974, 15.925], [9.226, 4.556, 19.703], [4.284, 4.492, 21.844], [5.719, 0.992, 23.374], [2.866, 2.738, 21.361], [2.912, 0.994, 23.324], [6.456, 6.365, 17.778], [8.117, 2.746, 21.364], [3.339, 5.561, 12.794], [5.399, 9.744, 21.555], [4.364, 3.431, 11.931], [9.282, 6.129, 17.753], [5.417, 0.857, 17.232], [0.68, 9.559, 14.155], [1.259, 2.698, 17.408], [9.928, 1.94, 11.658], [4.445, 2.831, 17.523], [5.401, 4.949, 13.201], [3.102, 4.688, 10.944], [5.027, 1.111, 12.872], [0.896, 2.59, 14.072], [1.396, 6.211, 17.262], [6.702, 8.081, 19.608], [9.224, 8.069, 19.485], [1.44, 9.557, 17.174], [4.288, 10.133, 18.575], [2.788, 4.233, 15.617], [2.832, 2.684, 16.508], [6.967, 1.493, 13.445], [2.456, 9.606, 15.373], [1.062, 2.385, 12.26], [8.496, 0.062, 16.017]]}, "run_times": ["melt and quench of 2 cells with the learned potential PET-MAD, 64 runs (166 atoms): 2,006 to 6,921 s each on 4 vCPUs (AMD EPYC, Intel Xeon).", "r²SCAN relaxation, 128 runs (166 atoms): 451 to 1,874 s each on 16 vCPUs (AMD EPYC, Intel Xeon).", "HSE06 single point, 4 runs (166 atoms): 658 to 1,834 s each on 16 vCPUs (AMD EPYC, Intel Xeon)."]}